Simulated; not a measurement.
{"formula": "Ag3RuBr8", "space_group": "C222", "property": "magnetic ordering temperature, exchange couplings and magnons", "method": {"name": "r²SCAN linear response, with a classical Monte Carlo", "program": "The DFT code and UppASD 6.0.2"}, "notes": ["These values belong to the calculated collinear order, which may well not be the real one, and another order would have others.", "The spins are turned slightly, with all the electrons free to relax, and the energy is mapped on E = −Σ J e·e over pairs of unit vectors, so a positive J favours parallel spins.", "The model leaves out anisotropy, which can hold a collinear order against a small gain.", "The Curie–Weiss temperature is much rougher than an ordering temperature, and can have the wrong sign where couplings compete.", "A coupling's neighbours are the number of such pairs that an atom of its first site has, on average.", "An element's sites are numbered as they come in the structure.", "The remaining notes are on the crystal's structure and ground state.", "Without a U, r²SCAN+rVV10 can turn an insulating oxide or halide with moments into a metal.", "r²SCAN+rVV10 can give a metal moments that are too large, or that the real one lacks, and can choose the wrong order."], "caution": "Some of these results are doubtful; see the notes after them.", "values": {"neel_temperature_K": null, "mean_field_temperature_K": null, "curie_weiss_temperature_K": 19, "model_keeps_the_order": false, "magnon_bandwidth_meV": null, "mean_spins_with_what_they_induce_μB": {"Ru": 2.27}, "chief_couplings": [{"pair": "Ru–Ru", "distance_Å": 6.6, "neighbours": 4, "spins": "half opposed", "J_meV": 1.95}, {"pair": "Ru–Ru", "distance_Å": 7.46, "neighbours": 2, "spins": "opposed", "J_meV": -2.6}, {"pair": "Ru–Ru", "distance_Å": 8.03, "neighbours": 2, "spins": "parallel", "J_meV": 0.85}, {"pair": "Ru–Ru", "distance_Å": 10.39, "neighbours": 8, "spins": "half opposed", "J_meV": 0.61}, {"pair": "Ru–Ru", "distance_Å": 10.95, "neighbours": 4, "spins": "opposed", "J_meV": -0.81}, {"pair": "Ru–Ru", "distance_Å": 14.8, "neighbours": 4, "spins": "parallel", "J_meV": -0.31}, {"pair": "Ru–Ru", "distance_Å": 14.8, "neighbours": 4, "spins": "opposed", "J_meV": -0.22}]}, "structure": {"cell": {"a": 7.457, "b": 10.895, "c": 8.025}, "sites": [["Ag", "2a", 0, 0, 0], ["Ag", "4k", 0.25, 0.25, 0.7582], ["Ru", "2d", 0, 0, 0.5], ["Br", "4g", 0, 0.2432, 0], ["Br", "4h", 0, 0.2304, 0.5], ["Br", "8l", 0.2381, -0.0037, 0.7158]], "relaxed_in": "r²SCAN+rVV10", "starting_structure": "a calculated one from the Alexandria database"}, "ground_state": {"method": "r²SCAN+rVV10", "program": "dft", "energy_above_hull_meV_per_atom": 12, "magnetic_order": "antiferromagnetic"}, "notes_on_the_results": {"notes": ["An oxide or a halide without a gap is often a false metal, whose couplings can be far from the real crystal's.", "In this calculation it is a metal. The moments on Ag1 (0.13 μB) and Br3 (0.10 μB) count as induced, and not as spins. Induced moments are by Hirshfeld's partitioning.", "All of one atom's couplings add up to: Ru +10.1 meV. In such a sum each counts as positive where it favours this order. The model fades them out between 12 and 24 Å, and each sum is of the faded ones, though the chief couplings are given whole. In the model, parallel spins lie 2.6 meV per spin above this order, with the structure held.", "Cooled in UppASD, the model ends in a spiral or canted state, 1.5 meV per spin below this order. That gain is 22.7% of the cooled state's energy. In that state the Ru–Ru pairs at 6.60 Å that are opposed in this order have a mean cosine of +0.53, and the Ru–Ru pairs at 10.39 Å that are opposed in this order have a mean cosine of +0.53.", "In a classical Monte Carlo (UppASD) the cooled state orders at 35 K, against 51 K in mean field. Since that state isn't the collinear order that was calculated, neither of its temperatures is given as a value. Couplings from small turns may not hold so far from the calculated order, so they suggest only that turning some spins would lower it.", "The response is on a k-mesh of 140 points, with a smearing of 0.1 eV.", "A metal's distant couplings converge slowly. In our test on 142 metals of up to 16 atoms, by the force theorem, a k-mesh 1.5 times as fine, with the couplings faded out by 36 Å, changed the mean-field temperature by a median 1%. It changed those stiffnesses and magnon speeds that we would give as values by a median 3%, and one in ten by over 14%, and it reversed the order's stability against small turns in 9 of the metals.", "The remaining notes are on the crystal's structure and ground state.", "The ground state leaves out spin–orbit coupling, which is strong on Ru, and can change or remove the moments, and with them the order and any gap."]}, "run_times": {"this_property": ["r²SCAN single point (24 atoms, 24 k-points, spin-polarised, light settings): 35 s on 16 vCPUs (Intel Xeon).", "r²SCAN single point with exchange couplings (24 atoms, 140 k-points, spin-polarised): 9.2 min on 60 vCPUs (Intel Xeon).", "UppASD, classical Heisenberg Monte Carlo temperature scan with the model's ground state (2 spins and 166 couplings per cell, supercells of some thousands of spins): 5.2 min on 2 vCPUs (Intel Xeon).", "Together these used 9.5 vCPU-hours."]}}